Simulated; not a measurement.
{"formula": "Ag3VSeS3", "space_group": "R3m", "property": "Seebeck coefficient against doping and temperature", "of": {"carriers": "holes"}, "method": {"name": "Boltzmann equation at a constant relaxation time, on HSE06's bands with spin–orbit coupling, as our own script fitted them to its levels and r²SCAN's", "program": "The DFT code and BoltzTraP2 26.3.1", "known_error": "In our tests on 16 doped crystals with gaps under 1 eV in r²SCAN, it missed 66 measured coefficients by 20 μV/K in the median, and nine in ten by under 70."}, "notes": ["BoltzTraP2 interpolated the bands from 139 k-points that symmetry leaves distinct, and misses further points near the edges by about 2 meV.", "Each mass is that of one parabolic band with as many holes and the same conductivity or Seebeck coefficient.", "The values without an axis are for grains of all orientations side by side.", "While one sign of carrier conducts, the coefficient depends on how the relaxation time changes with energy, and not on its length. The second set of values has scattering in proportion to the density of states, which in doped crystals missed measurements by more, nearly always falling short, and sometimes had the wrong sign.", "Doping only moves the Fermi level in the static crystal's bands, which is crude at 10²¹ per cm³. Phonon drag and polarons are left out, and whether the crystal can be so doped or so heated isn't calculated.", "The remaining notes are on the crystal's structure and ground state.", "r²SCAN+rVV10 puts Cu's and Ag's filled d levels too high, so such a compound's gap is typically 0.6 to 1.1 eV too narrow, and can close."], "caution": "Some of these results are doubtful; see the notes after them.", "values": {"net_doping_per_cm3": [1e+18, 1e+19, 1e+20, 1e+21], "seebeck_coefficient_microvolt_per_K": {"300 K": [545, 351, 181, 68], "600 K": [668, 470, 279, 115], "900 K": [724, 526, 330, 147]}, "seebeck_coefficient_with_scattering_by_density_of_states_microvolt_per_K": {"300 K": [409, 226, 101, 43], "600 K": [563, 367, 191, 78], "900 K": [643, 446, 256, 106]}, "seebeck_coefficient_by_axis_microvolt_per_K": {"a": {"300 K": [547, 354, 182, 68], "600 K": [669, 472, 280, 115], "900 K": [725, 527, 332, 148]}, "c": {"300 K": [539, 347, 178, 67], "600 K": [665, 467, 276, 113], "900 K": [722, 524, 328, 146]}}, "conductivity_over_relaxation_time_1e18_per_ohm_m_s": {"300 K": [0.035, 0.34, 3.3, 31], "600 K": [0.032, 0.32, 3.2, 30], "900 K": [0.03, 0.3, 3.0, 28]}, "conductivity_over_relaxation_time_by_axis_1e18_per_ohm_m_s": {"a": {"300 K": [0.035, 0.35, 3.4, 32], "600 K": [0.033, 0.33, 3.3, 31], "900 K": [0.032, 0.32, 3.1, 30]}, "c": {"300 K": [0.034, 0.33, 3.2, 29], "600 K": [0.03, 0.3, 3.0, 28], "900 K": [0.028, 0.28, 2.8, 26]}}, "undoped_seebeck_coefficient_microvolt_per_K": {"900 K": 832}, "undoped_seebeck_coefficient_with_scattering_by_density_of_states_microvolt_per_K": {"900 K": 940}, "undoped_seebeck_coefficient_by_axis_microvolt_per_K": {"a": {"900 K": 834}, "c": {"900 K": 825}}, "undoped_conductivity_over_relaxation_time_1e18_per_ohm_m_s": {"900 K": 0.0008}, "undoped_conductivity_over_relaxation_time_by_axis_1e18_per_ohm_m_s": {"a": {"900 K": 0.00083}, "c": {"900 K": 0.00074}}, "undoped_carriers_of_each_sign_per_cm3": {"900 K": 2.4e+16}, "fermi_level_below_the_valence_band_top_eV": {"300 K": [-0.08, -0.02, 0.06, 0.2], "600 K": [-0.24, -0.12, 0.0, 0.19], "900 K": [-0.43, -0.25, -0.07, 0.16]}, "conductivity_mass_in_electron_masses": {"300 K": [0.81, 0.82, 0.85, 0.9], "600 K": [0.87, 0.87, 0.88, 0.94], "900 K": [0.93, 0.93, 0.93, 0.99]}, "seebeck_mass_in_electron_masses": {"300 K": [1.5, 1.5, 1.7, 2.3], "600 K": [1.9, 1.9, 2.0, 2.1], "900 K": [2.0, 2.0, 2.0, 2.0]}, "highest_power_factor_over_relaxation_time_1e10_W_per_m_K2_s": {"300 K": 15, "600 K": 41, "900 K": 62}, "doping_at_that_power_factor_per_cm3": {"300 K": 7e+20, "600 K": 7e+20, "900 K": 8e+20}, "seebeck_coefficient_at_that_power_factor_microvolt_per_K": {"300 K": 86, "600 K": 140, "900 K": 162}, "with_a_coefficient_of_at_least_100_microvolt_per_K": {"highest_power_factor_over_relaxation_time_1e10_W_per_m_K2_s": {"300 K": 15}, "doping_at_that_power_factor_per_cm3": {"300 K": 5e+20}, "seebeck_coefficient_at_that_power_factor_microvolt_per_K": {"300 K": 100}}, "gap_of_these_bands_eV": 1.67}, "structure": {"cell": {"a": 8.577, "c": 9.94}, "sites": [["Ag", "9b", 0.1675, 0.8325, 0], ["V", "3a", 0, 0, 0.1646], ["Se", "3a", 0, 0, 0.4075], ["S", "9b", 0.1921, 0.8079, 0.7553]], "relaxed_in": "r²SCAN+rVV10", "starting_structure": "a calculated one from the Open Quantum Materials Database"}, "ground_state": {"method": "r²SCAN+rVV10", "program": "dft", "energy_above_hull_meV_per_atom": 81, "magnetic_order": "none"}, "notes_on_the_results": {"notes": ["The bands are r²SCAN's, corrected by a fit to HSE06's own levels at 48 k-points. Near the edges the fit misses a point that is left out of it by about 11 meV, on average.", "The bands have a gap of 1.67 eV, against a gap of 0.84 eV in r²SCAN with spin–orbit coupling.", "Within 0.3 eV of their top, the valence bands have maxima at the zone-boundary point k = (0, 1, 0.5) (one valley), at the zone-boundary point k = (0, 1, 0.5) (one valley, 0.03 eV lower) and at the zone-boundary point k = (0, 1, 0.5) (one valley, 0.10 eV lower). Here k is in the reciprocal axes of the conventional cell. Near the conduction band's bottom the fit misses one of HSE06's own levels by 30 meV. Valleys with a barrier of under 15 meV between them count as one.", "The undoped values hang on the gap, and the coefficient above all on the assumption that electrons and holes have the same relaxation time. At 900 K they hold only for a perfect crystal, since a real one's defects can outnumber so few carriers. At 900 K the coefficient can be tens of μV/K off, since the sums count no state over 18 kT from the Fermi level. At 300 and 600 K the gap is too wide for the sums to give them.", "The highest power factor is sought among the dopings of 10¹⁷ to 10²¹ per cm³ that give the coefficient the carriers' own sign, and leave the Fermi level within 0.5 eV of the gap. At 300 K its coefficient is under 100 μV/K in size, so the carriers' own conduction of heat would leave a poor thermoelectric."]}, "run_times": {"this_property": ["r²SCAN single point, 2 runs (8 atoms): 11 s (54 k-points) and 19 s (196 k-points) on 4 vCPUs (AMD EPYC).", "r²SCAN single point with band energies, 3 runs (8 atoms, 112 k-points): from 14 s (bands at 12 k-points) to 27 s (bands at 103 k-points) on 4 vCPUs (AMD EPYC), summing to 63 s.", "r²SCAN+SOC single point with band energies, 7 runs (8 atoms, 108 k-points): from 10 s (bands at 6 k-points) to 42 s (bands at 77 k-points) on 16 vCPUs (Intel Xeon), summing to 2.6 min.", "Gaussian-process model of a hybrid's correction to the bands, 4 runs: 1 to 2 s each on 4 vCPUs (AMD EPYC), summing to 7 s.", "HSE06+SOC single point with band energies, 3 runs (8 atoms, 3×3×3 k-mesh, light settings): from 1.9 min (bands at 12 k-points) to 7.5 min (bands at 18 k-points) on 16 vCPUs, summing to 12 min.", "BoltzTraP2, band interpolation and Boltzmann transport (8 atoms, 18 bands, 139 irreducible k-points): 6 s on 4 vCPUs (AMD EPYC).", "BoltzTraP2, band interpolation and search for valleys (8 atoms, 18 bands, 139 irreducible k-points): 3 s on 4 vCPUs (AMD EPYC).", "Together these used 4.1 vCPU-hours."]}}